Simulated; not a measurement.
{"formula": "SrAgZn2F8", "space_group": "I-4", "property": "magnetic ordering temperature, exchange couplings and magnons", "method": {"name": "r²SCAN fit to collinear orders' energies, with a classical Monte Carlo", "program": "The DFT code and UppASD 6.0.2", "known_error": "Our tests had too few crystals with such spins to give its error."}, "notes": ["These values belong to the calculated collinear order, which may well not be the real one, and another order would have others.", "The couplings are from the energies of collinear orders, with the relaxed crystal held. 6 runs were made, in cells of up to 24 atoms. The k-meshes have 60 to 80 points.", "The magnons are from linear spin-wave theory without anisotropy.", "The Curie–Weiss temperature is much rougher than an ordering temperature, and can have the wrong sign where couplings compete.", "A coupling's neighbours are the number of such pairs that an atom of its first site has, on average.", "With the same couplings, quantum spins S would have mean-field and Curie–Weiss temperatures (S + 1)/S times as large as these classical ones.", "The remaining notes are on the crystal's structure and ground state.", "r²SCAN can choose the wrong magnetic order, or give one to a crystal that really has none."], "caution": "Some of these results are doubtful; see the notes after them.", "values": {"curie_temperature_K": 1.1, "mean_field_temperature_K": 1.3, "curie_weiss_temperature_K": 1.3, "model_keeps_the_order": true, "magnon_bandwidth_meV": 1.0, "spin_wave_stiffness_meV_Å2": 5.7, "exchange_stiffness_pJ_per_m": 0.01, "mean_spins_with_what_they_induce_μB": {"Ag": 1.0}, "chief_couplings": [{"pair": "Ag–Ag", "distance_Å": 5.32, "neighbours": 4, "J_meV": 0.0}, {"pair": "Ag–Ag", "distance_Å": 6.8, "neighbours": 8, "J_meV": 0.02}, {"pair": "Ag–Ag", "distance_Å": 7.52, "neighbours": 4, "J_meV": 0.04}]}, "structure": {"cell": {"a": 5.318, "c": 11.334}, "sites": [["Ag", "2a", 0, 0, 0], ["Sr", "2c", 0, 0.5, 0.25], ["Zn", "2b", 0, 0, 0.5], ["Zn", "2d", 0, 0.5, 0.75], ["F", "8g", 0.1917, 0.2663, 0.8404], ["F", "8g", 0.1932, 0.7367, 0.4229]], "relaxed_in": "r²SCAN", "starting_structure": "a calculated one from the Alexandria database"}, "ground_state": {"method": "r²SCAN", "program": "dft", "energy_above_hull_meV_per_atom": 92, "magnetic_order": "ferromagnetic", "kind_of_order_is_decided_in_this_method": false}, "notes_on_the_results": {"notes": ["They are fitted to E = −Σ J e·e over pairs of unit vectors, so a positive J favours parallel spins. There are 3 couplings, out to 7.5 Å, which take in those of longer bonds. They have as many terms as there are energies, so nothing tests the fit. Divalent silver is like divalent copper, for which KCuF₃ came out over four times too warm, and it has hardly been tested here.", "All of one atom's couplings add up to: Ag +0.33 meV.", "In the model this order is stable against every small turn, so no spiral, canting or other order lies lower.", "The remaining notes are on the crystal's structure and ground state.", "The magnetic order is undecided, since the lowest states are too close to rank with confidence.", "The gap depends on the order: in r²SCAN and on the same k-points, another state, with opposed spins and no net moment, has a gap that is 0.08 eV wider.", "Without a U, the gap in r²SCAN of a compound with moments on an open d shell can be several times too narrow."]}, "run_times": {"this_property": ["r²SCAN single point, 6 runs (24 atoms, spin-polarised): from 11 s (64 k-points) to 29 s (80 k-points) on 16 vCPUs (AMD EPYC), summing to 1.9 min.", "UppASD, classical Heisenberg Monte Carlo temperature scan with the model's ground state and spin waves (1 spin and 8 couplings per cell, supercells of some thousands of spins): 25 s on 16 vCPUs (AMD EPYC).", "Together these used 37 vCPU-minutes."]}}